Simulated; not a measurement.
{"formula": "BaWO4", "space_group": "P2_1/c", "property": "surface energy and band edges", "of": {"face": "(0 0 1)", "termination": "O, with 2 O at 0.46 Å beneath it as cut"}, "method": {"name": "r²SCAN on a slab, with HSE06 for the band edges that are marked so", "program": "dft", "known_error": "In our tests on ten faces, ionisation energies were on average 0.4 eV off in HSE06 and 0.8 in r²SCAN, and up to 1.1 and 1.7 too low (MgO), and seven faces' affinities 0.3 and 0.4 eV off on average, and up to 0.9 and 1.2; the surface energy is untested."}, "notes": ["The slab is bare and stoichiometric. A learned potential (PET-OMat) chose its cut and starting positions, from which r²SCAN relaxed it, with its middle held. A reconstruction may have been missed.", "The values leave out spin–orbit coupling.", "The remaining notes are on the crystal's structure and ground state.", "A real form can lie above another if it is made at high pressure or temperature. DFT can also misrank two forms, as r²SCAN puts rutile above anatase, and hcp Co above bcc.", "In a wide-gap oxide of Ti, V, Nb, Ta, Mo or W, the gap in r²SCAN is typically 0 to 15% below the measured edge of absorption, by our tests."], "structure": {"cell": {"a": 7.513, "b": 7.168, "c": 14.758, "beta": 116.23}, "sites": [["Ba", "4e", -0.0002, 0.1539, 0.1574], ["Ba", "4e", 0.4969, 0.5633, 0.8536], ["W", "4e", 0.0112, 0.1563, 0.4186], ["W", "4e", 0.4269, 0.5546, 0.5838], ["O", "4e", 0.1237, 0.0736, 0.5746], ["O", "4e", 0.1437, 0.7515, 0.7056], ["O", "4e", 0.1606, 0.1358, 0.974], ["O", "4e", 0.1779, 0.0232, 0.3875], ["O", "4e", 0.2235, 0.7264, 0.5465], ["O", "4e", 0.3797, 0.0856, 0.1718], ["O", "4e", 0.374, 0.1885, 0.83], ["O", "4e", 0.4223, 0.635, 0.4464]], "relaxed_in": "r²SCAN", "starting_structure": "a calculated one from the Materials Project", "slab": {"atoms": 96, "thickness_A": 26.5, "surface_cell": {"a": 7.17, "b": 7.51, "gamma": 90.0}}}, "values": {"surface_energy_J_per_m2": 0.47, "ionisation_energy_eV": 5.96, "electron_affinity_eV": 1.85, "ionisation_energy_hse06_eV": 6.69, "electron_affinity_hse06_eV": 1.54, "gap_at_face_eV": 4.11, "tensile_surface_stress_averaged_over_directions_N_per_m": 0.2, "outer_atoms_move_out_from_slab_middle_A": {"O": -0.05}}, "ground_state": {"method": "r²SCAN", "program": "dft", "energy_above_hull_meV_per_atom": 35, "magnetic_order": "none"}, "notes_on_the_results": {"notes": ["The cut breaks 18.6 Ba–O (2.65 to 3.19 Å) bonds per nm², besides 3.7 Ba–O (3.38 Å) contacts, for the two new faces together.", "The remaining notes are on the crystal's structure and ground state.", "The crystal lies 35 meV per atom above another structure of this formula, one from the Materials Project in space group I4_1/a."]}, "run_times": {"this_property": ["The learned potential PET-OMat, first guess at the structure, which DFT may not use (48 atoms): 12 s on 4 vCPUs (Intel Xeon).", "The learned potential PET-OMat, screening and relaxations of candidate slabs, 4 runs: from 3.0 min (at most 128 atoms, 1 face) to 16 min (at most 200 atoms, 7 faces) on 16 vCPUs, summing to 33 min.", "r²SCAN single point, 12 runs: from 10 s (48 atoms, 18 k-points) to 84 s (144 atoms, 6 k-points, cell with vacuum) on 16 vCPUs, summing to 6.7 min.", "r²SCAN single point (48 atoms, 4 k-points, cell with vacuum): 37 s on 4 vCPUs (Intel Xeon).", "r²SCAN relaxation in a fixed cell, 6 runs (cell with vacuum): from 19 s (48 atoms, 9 k-points, 6 steps) to 4.3 min (144 atoms, 6 k-points, 7 steps) on 16 vCPUs, summing to 14 min.", "r²SCAN single point with band energies, 4 runs: from 6 s (48 atoms, 12 k-points, bands at 1 k-point) to 7.2 min (144 atoms, 6 k-points, bands at 14 k-points, cell with vacuum) on 16 vCPUs, summing to 17 min.", "r²SCAN single point with band energies (48 atoms, 8 k-points, bands at 1 k-point): 22 s on 4 vCPUs (Intel Xeon).", "HSE06 single point with band energies (48 atoms, 8 k-points, bands at 1 k-point): 42 s on 32 vCPUs (AMD EPYC).", "HSE06 single point, 3 runs (cell with vacuum): from 31 s (48 atoms, 4 k-points) to 2.5 min (96 atoms, 2 k-points) on 16 vCPUs, summing to 4.3 min.", "Together these used 20 vCPU-hours.", "These runs were for 3 cuts of its faces together."]}}